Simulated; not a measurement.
{"material": "amorphous In₄₈Zn₂₆Zr₂₆ oxide", "family": "amorphous oxide semiconductors", "design": {"base": "In", "second": "Zr", "second_percent": 26, "third": "Zn", "third_percent": 26, "fourth": null, "fourth_percent": 0}, "nominal_atomic_percent": {"In": 19.2, "O": 60.0, "Zn": 10.4, "Zr": 10.4}, "method": "The learned potential PET-MAD-S 1.6 cooled 6 melts of about 102 atoms (starting temperature 3500 to 4300 K) at 78 to 95 K/ps, with its pressure corrected to DFT's, to 45% of their starting temperature, and then to 300 K in a few ps. r²SCAN+rVV10 then relaxed each glass's atoms and volume at 0 K. Springs kept the hot anions from pairing. So fast a quench leaves more disorder than a real glass has, and the composition may really crystallise or unmix. VASP then calculated the cells in r²SCAN+rVV10 at one k-point, without spin. A cell counts as relaxed if no force is over 0.15 eV/Å. A learned potential proposes how the ions follow a strain or a field, and directions in which it slides are pinned. That can leave one cell's modulus a fifth too high. The moduli are Voigt's averages, an upper bound. Neighbours are counted within 1.32 times the cation's usual distance to its three nearest anions, and their means are over the cations. The mean bond length averages each kind of bond's median. The formation energy is from the elements' crystals and molecules, whose runs had their own cutoff and k-meshes, with no correction. The electrons' responses are plain r²SCAN's. ε∞ is from our DFT code, by perturbation theory on a 3×3×3 mesh, with the cells as VASP had relaxed them. The ions' part of κ is VASP's, with Born charges from a finite field at one k-point. The spectrum is VASP's, of independent electrons on a 3×3×3 mesh, with the empty bands raised by HSE06's shift. Tauc's line is fitted where α is 30,000 to 200,000 per cm, and no gap is given where it ends well below the cells' lowest transitions. The index is at 633 nm, from our DFT code's ε∞, with that spectrum's dispersion.", "check_against_measurements": {"summary": "Against measurements on dense films and bulk glasses of oxides and oxynitrides, this method's mean error, and its root-mean-square error in a change, were: density 1% low and 5% (45 cases); Young's modulus 18% low and 21% (29 cases); index 1% high and 3% (34 cases); dielectric constant κ 3% low and 37% (76 cases); Tauc gap 13% low and 23% (31 cases, and 1 with no value). Over amorphous materials of all sorts, they were 1% high and 2% for 50 bond lengths, and 1% high and 13% for 53 coordination numbers. No formation energy or thermal conductivity was compared. Those cases had ε∞ from VASP's finite field at one k-point, so the index and κ with our DFT code's ε∞ haven't been compared with measurements.", "properties": {"density": {"bar": "met", "least_change_taken_as_resolved": "12%"}, "Young's modulus": {"bar": "missed, with an error in a change of 21% (23% among films), against a bar of 11% and 64% for predicting no change", "least_change_taken_as_resolved": "26%"}, "refractive index": {"bar": "missed, with an error in a change of 4.1% among films, against a bar of 3.5% and 19% for predicting no change", "least_change_taken_as_resolved": "7%"}, "dielectric constant κ": {"bar": "missed, with an error in a change of 37% (45% among films), against a bar of 15% and 90% for predicting no change", "least_change_taken_as_resolved": "57%"}, "mean bond length": {"bar": "missed, with an error in a change of 2.7% among films, against a bar of 2% and 22% for predicting no change", "least_change_taken_as_resolved": "4%"}, "mean coordination number": {"bar": "missed, with an error in a change of 13% (15% among films), against a bar of 10% and 69% for predicting no change", "least_change_taken_as_resolved": "17%"}}}, "density_g_per_cm3": {"mean": 6.108, "standard_error": 0.038, "cells": 6}, "youngs_modulus_gpa": {"mean": 109.444, "standard_error": 5.641, "cells": 6}, "refractive_index": {"mean": 2.137, "standard_error": 0.007, "cells": 4}, "static_dielectric_constant": {"mean": 17.547, "standard_error": 0.165, "cells": 4}, "mean_coordination": {"mean": 5.415, "standard_error": 0.029, "cells": 6}, "mean_bond_length_angstrom": {"mean": 2.111, "standard_error": 0.002, "cells": 6}, "formation_energy_ev_per_atom": {"mean": -2.281, "standard_error": 0.01, "cells": 6}, "reuss_lower_bound_on_youngs_modulus_gpa": 100.708, "neighbours": {"In": {"O": {"number": 5.517, "median_distance_angstrom": 2.152}}, "O": {"In": {"number": 1.764, "median_distance_angstrom": 2.152}, "Zn": {"number": 0.772, "median_distance_angstrom": 2.005}, "Zr": {"number": 1.073, "median_distance_angstrom": 2.122}}, "Zn": {"O": {"number": 4.453, "median_distance_angstrom": 2.005}}, "Zr": {"O": {"number": 6.188, "median_distance_angstrom": 2.122}}}, "notes_on_the_results": {"remarks": ["HSE06's highest filled and lowest empty levels at Γ, which may be a defect's, lie 3.09, 2.93, 3.23, 2.87 eV apart in the cells. It puts the six levels on each side of the gap 1.15 eV further apart, on average, than r²SCAN does.", "No Tauc gap is given, since the fitted line ends below the cells' lowest transitions.", "The cells' own indices are 2.121, 2.150, 2.148, 2.130, and those cells' mean density is 6.144 g/cm³."]}, "run_times": ["r²SCAN response to a field in our DFT code, 4 runs (98 to 105 atoms): 29 to 35 s each on one H100."]}